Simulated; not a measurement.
{"formula": "Na4GaIr3S8", "space_group": "R-3m", "property": "band gap", "method": {"name": "HSE06, without phonons or spin–orbit coupling, but for the values that name the coupling", "program": "dft", "known_error": "In our tests on nine compounds of Pd, Pt or Ir without moments, none an oxide, fluoride or chloride, HSE06 missed the measured gap by 0.3 eV on average, either way."}, "notes": ["Whether the gap is direct is left open, since the calculated cell is nearly 4 copies of a smaller one, whose bands it folds together.", "In our tests on eight semiconductors of Ru or Ir, HSE06's gaps were 0.3 eV wider than measured on average, and r²SCAN's were the nearer in six.", "The change that spin–orbit coupling makes to the gap is from HSE06 made self-consistent with it."], "structure": {"cell": {"a": 7.262, "c": 18.872}, "sites": [["Na", "3a", 0, 0, 0], ["Na", "9e", 0.5, 0, 0], ["Ga", "3b", 0, 0, 0.5], ["Ir", "9d", 0.5, 0, 0.5], ["S", "6c", 0, 0, 0.2288], ["S", "18h", 0.1621, 0.8379, 0.1019]], "relaxed_in": "r²SCAN", "starting_structure": "a calculated one from the Alexandria database"}, "values": {"band_gap_eV": 2.3, "gap_type": null, "least_direct_gap_eV": null, "band_gap_with_spin_orbit_eV": 2.31}, "ground_state": {"method": "r²SCAN", "program": "dft", "energy_above_hull_meV_per_atom": 23, "band_gap_eV": 1.43, "band_gap_with_spin_orbit_eV": 1.43, "magnetic_order": "none"}, "run_times": {"this_property": ["HSE06 single point, 2 runs (16 atoms): 9 s (16 k-points) and 32 s (4×4×4 k-mesh) on 16 vCPUs (Intel Xeon).", "HSE06+SOC single point (16 atoms, 16 k-points): 89 s on 16 vCPUs (Intel Xeon).", "Together these used 35 vCPU-minutes."]}}